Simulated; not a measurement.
{"formula": "VAgSb", "space_group": "P4/nmm", "property": "magnetic ground state among collinear orders", "method": {"name": "r²SCAN", "program": "dft", "known_error": "On metals of V to Ni other than oxides and halides in our tests, it told rightly whether a magnet has a net moment or is an antiferromagnet in 82 of 96, made strong magnets' net moments 14% too large on average, and gave moments to 13 of 22 that have no magnetic order. Its competing phases and elements may have used any of our builds. Put on one zero, their energies agreed within 0.13 meV per atom in nine of ten, but about one magnetic run in fifty ended in another state."}, "notes": ["The moments are spins alone, and a site's is that within a sphere whose radius is about 0.4 of its atom's shortest bond.", "The values with spin–orbit coupling rest on a further run, with no atom moved and the spins started along c. All the others leave it out.", "Plain r²SCAN's moments in the antiferromagnetic metals that we tested were about right where the measured ones are large, but 1 to 2 μB too high where those are about 2 μB or less. Plain r²SCAN also gives moments, small or large, to many metals that have no magnetic order."], "caution": "Some of these results are doubtful; see the notes after them.", "values": {"magnetic_order": "antiferromagnetic", "kind_of_order_is_decided_in_this_method": true, "net_moment_μB_per_formula_unit": 0.0, "site_moments_μB": {"V": [1.44, -1.44]}, "with_spin_orbit": {"sizes_of_spin_moments_μB": {"V": 1.44}}, "without_it_on_the_same_k_points": {"sizes_of_spin_moments_μB": {"V": 1.45}}, "list_of_orders": [{"order": "the ground state's order (spins opposed in all of the V–V pairs at 2.56 Å and all at 10.91 Å)", "energy_meV_per_magnetic_atom": -51}, {"order": "spins opposed in all of the V–V pairs at 2.56 Å and none at 10.91 Å", "energy_meV_per_magnetic_atom": -42}, {"order": "spins opposed in none of the V–V pairs at 2.56 Å and all at 10.91 Å (0.2 μB on V)", "energy_meV_per_magnetic_atom": -0.6}, {"order": "parallel spins (0.2 μB on V)", "energy_meV_per_magnetic_atom": 0}]}, "structure": {"origin_choice": 2, "cell": {"a": 3.225, "c": 11.857}, "sites": [["V", "2c", 0.25, 0.25, 0.0534], ["Ag", "2c", 0.25, 0.25, 0.5701], ["Sb", "2c", 0.25, 0.25, 0.8079]], "relaxed_in": "r²SCAN", "starting_structure": "a calculated one from the Alexandria database"}, "ground_state": {"method": "r²SCAN", "program": "dft", "energy_above_hull_meV_per_atom": 163}, "notes_on_the_results": {"notes": ["By their coarse meshes of k-points, the list's energies can be several meV off.", "Spins are opposed in all of the V–V pairs at 2.61 Å and in none at 3.23 Å. The spins form alternating (001) layers, 1.3 to 10.6 Å apart.", "This is the lowest state found from nine collinear starts. The list's distances and energies, per V, are from rougher runs with fewer k-points, on the structure relaxed from parallel spins. With the two compared states relaxed and with the full k-points, this state lies 62 meV per V below parallel spins. The list leaves out the state without moments, which lies at +2.9."]}}